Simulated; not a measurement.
{"formula": "SrZrO3", "space_group": "Cmcm", "property": "shifts of the vibrations at Γ with pressure", "method": {"name": "harmonic modes at Γ, from force constants by perturbation theory in r²SCAN, in cells with 2% less and more volume, with the shape and atoms relaxed", "program": "The DFT code, with our own scripts for the modes and their slopes", "known_error": "In our tests on 14 insulators without moments, half of 62 measured slopes, all under 10 cm⁻¹ per GPa, were met within 0.4, and nine in ten within 1.1."}, "notes": ["A Grüneisen parameter is −d ln ν/d ln V, and a slope is that times the frequency over the bulk modulus, both at zero pressure and 0 K.", "A line whose frequency is imaginary or zero is given no shift.", "In our tests, two codes' Grüneisen parameters differed by up to 0.15 for lines above 170 cm⁻¹, and mostly by up to 0.4 for those from 90 to 150, and none under 90 was compared. For a line near 90 cm⁻¹ that pressure softens fast, they were −5.9 and −4.4.", "Polar modes are taken at their transverse frequencies.", "A negative frequency is an imaginary one.", "The remaining notes are on the crystal's structure and ground state.", "A real form can lie above another if it is made at high pressure or temperature. DFT can also misrank two forms, as r²SCAN puts rutile above anatase, and hcp Co above bcc.", "The gap in r²SCAN is typically 20 to 30% too narrow, by our tests."], "caution": "Some of these results are doubtful; see the notes after them.", "structure": {"cell": {"a": 8.176, "b": 8.267, "c": 8.24}, "sites": [["Sr", "4c", 0, 0.0063, 0.25], ["Sr", "4c", 0, 0.5116, 0.25], ["Zr", "8d", 0.25, 0.25, 0], ["O", "8e", 0.2088, 0, 0], ["O", "8f", 0, 0.2882, 0.0443], ["O", "8g", 0.2036, 0.7453, 0.25]], "relaxed_in": "r²SCAN", "starting_structure": "a calculated one from the Materials Project"}, "values": {"highest_mode_slope_cm-1_per_GPa": null, "highest_mode_gruneisen_parameter": null, "least_gruneisen_parameter_of_modes_from_50_cm-1": null, "modes": [{"frequency_cm-1": -82, "symmetry": "B1g", "allowed_in": "Raman", "gruneisen_parameter": null, "slope_cm-1_per_GPa": null, "kinetic_energy_and_motion": "O 78%, Sr 22%"}, {"frequency_cm-1": 73, "symmetry": "B2u", "allowed_in": "infrared", "gruneisen_parameter": null, "slope_cm-1_per_GPa": null, "kinetic_energy_and_motion": "Sr 79%"}, {"frequency_cm-1": 77, "symmetry": "B3u", "allowed_in": "infrared", "gruneisen_parameter": null, "slope_cm-1_per_GPa": null, "kinetic_energy_and_motion": "Sr 70%, O 18%"}, {"frequency_cm-1": 87, "symmetry": "B1u", "allowed_in": "infrared", "gruneisen_parameter": null, "slope_cm-1_per_GPa": null, "kinetic_energy_and_motion": "Sr 61%, O 28%"}, {"frequency_cm-1": 92, "symmetry": "Ag", "allowed_in": "Raman", "gruneisen_parameter": null, "slope_cm-1_per_GPa": null, "kinetic_energy_and_motion": "Sr 98%"}, {"frequency_cm-1": 102, "symmetry": "Ag", "allowed_in": "Raman", "gruneisen_parameter": null, "slope_cm-1_per_GPa": null, "kinetic_energy_and_motion": "O 78%, Sr 22%"}, {"frequency_cm-1": 108, "symmetry": "B1u", "allowed_in": "infrared", "gruneisen_parameter": null, "slope_cm-1_per_GPa": null, "kinetic_energy_and_motion": "Sr 52%, O 28%, Zr 20%"}, {"frequency_cm-1": 113, "symmetry": "B3u", "allowed_in": "infrared", "gruneisen_parameter": null, "slope_cm-1_per_GPa": null, "kinetic_energy_and_motion": "Sr 60%, O 34%"}, {"frequency_cm-1": 116, "symmetry": "B3g", "allowed_in": "Raman", "gruneisen_parameter": null, "slope_cm-1_per_GPa": null, "kinetic_energy_and_motion": "Sr 64%, O 36%"}, {"frequency_cm-1": 117, "symmetry": "Au", "allowed_in": "neither Raman nor infrared", "gruneisen_parameter": null, "slope_cm-1_per_GPa": null, "kinetic_energy_and_motion": "Zr 71%, O 29%"}, {"frequency_cm-1": 122, "symmetry": "B1g", "allowed_in": "Raman", "gruneisen_parameter": null, "slope_cm-1_per_GPa": null, "kinetic_energy_and_motion": "Sr 98%"}, {"frequency_cm-1": 127, "symmetry": "B1g", "allowed_in": "Raman", "gruneisen_parameter": null, "slope_cm-1_per_GPa": null, "kinetic_energy_and_motion": "Sr 78%, O 22%"}, {"frequency_cm-1": 131, "symmetry": "B3g", "allowed_in": "Raman", "gruneisen_parameter": null, "slope_cm-1_per_GPa": null, "kinetic_energy_and_motion": "O 57%, Sr 43%"}, {"frequency_cm-1": 137, "symmetry": "B1u", "allowed_in": "infrared", "gruneisen_parameter": null, "slope_cm-1_per_GPa": null, "kinetic_energy_and_motion": "Zr 50%, Sr 32%, O 18%"}, {"frequency_cm-1": 143, "symmetry": "B2u", "allowed_in": "infrared", "gruneisen_parameter": null, "slope_cm-1_per_GPa": null, "kinetic_energy_and_motion": "Sr 53%, O 27%, Zr 20%"}, {"frequency_cm-1": 147, "symmetry": "Au", "allowed_in": "neither Raman nor infrared", "gruneisen_parameter": null, "slope_cm-1_per_GPa": null, "kinetic_energy_and_motion": "Zr 97%"}, {"frequency_cm-1": 157, "symmetry": "Ag", "allowed_in": "Raman", "gruneisen_parameter": null, "slope_cm-1_per_GPa": null, "kinetic_energy_and_motion": "Sr 75%, O 25%"}, {"frequency_cm-1": 164, "symmetry": "B3g", "allowed_in": "Raman", "gruneisen_parameter": null, "slope_cm-1_per_GPa": null, "kinetic_energy_and_motion": "Sr 86%"}, {"frequency_cm-1": 189, "symmetry": "B2u", "allowed_in": "infrared", "gruneisen_parameter": null, "slope_cm-1_per_GPa": null, "kinetic_energy_and_motion": "O 69%, Zr 29%"}, {"frequency_cm-1": 192, "symmetry": "B3u", "allowed_in": "infrared", "gruneisen_parameter": null, "slope_cm-1_per_GPa": null, "kinetic_energy_and_motion": "Zr 58%, O 27%"}, {"frequency_cm-1": 194, "symmetry": "B1u", "allowed_in": "infrared", "gruneisen_parameter": null, "slope_cm-1_per_GPa": null, "kinetic_energy_and_motion": "O 75%, Zr 21%"}, {"frequency_cm-1": 205, "symmetry": "Au", "allowed_in": "neither Raman nor infrared", "gruneisen_parameter": null, "slope_cm-1_per_GPa": null, "kinetic_energy_and_motion": "O 65%, Zr 35%"}, {"frequency_cm-1": 213, "symmetry": "B1u", "allowed_in": "infrared", "gruneisen_parameter": null, "slope_cm-1_per_GPa": null, "kinetic_energy_and_motion": "Zr 54%, O 40%"}, {"frequency_cm-1": 216, "symmetry": "B2u", "allowed_in": "infrared", "gruneisen_parameter": null, "slope_cm-1_per_GPa": null, "kinetic_energy_and_motion": "O 53%, Zr 39%"}, {"frequency_cm-1": 225, "symmetry": "B2u", "allowed_in": "infrared", "gruneisen_parameter": null, "slope_cm-1_per_GPa": null, "kinetic_energy_and_motion": "O 76%, Zr 24%"}, {"frequency_cm-1": 231, "symmetry": "B3u", "allowed_in": "infrared", "gruneisen_parameter": null, "slope_cm-1_per_GPa": null, "kinetic_energy_and_motion": "O 89%"}, {"frequency_cm-1": 244, "symmetry": "B3u", "allowed_in": "infrared", "gruneisen_parameter": null, "slope_cm-1_per_GPa": null, "kinetic_energy_and_motion": "O 69%, Zr 30%"}, {"frequency_cm-1": 253, "symmetry": "B2u", "allowed_in": "infrared", "gruneisen_parameter": null, "slope_cm-1_per_GPa": null, "kinetic_energy_and_motion": "O 44%, Zr 42%"}, {"frequency_cm-1": 254, "symmetry": "Ag", "allowed_in": "Raman", "gruneisen_parameter": null, "slope_cm-1_per_GPa": null, "kinetic_energy_and_motion": "O 98%"}, {"frequency_cm-1": 258, "symmetry": "B1u", "allowed_in": "infrared", "gruneisen_parameter": null, "slope_cm-1_per_GPa": null, "kinetic_energy_and_motion": "O 60%, Zr 36%"}, {"frequency_cm-1": 282, "symmetry": "B2g", "allowed_in": "Raman", "gruneisen_parameter": null, "slope_cm-1_per_GPa": null, "kinetic_energy_and_motion": "O 100%"}, {"frequency_cm-1": 285, "symmetry": "Ag", "allowed_in": "Raman", "gruneisen_parameter": null, "slope_cm-1_per_GPa": null, "kinetic_energy_and_motion": "O 98%"}, {"frequency_cm-1": 296, "symmetry": "B1g", "allowed_in": "Raman", "gruneisen_parameter": null, "slope_cm-1_per_GPa": null, "kinetic_energy_and_motion": "O 99%"}, {"frequency_cm-1": 309, "symmetry": "B3g", "allowed_in": "Raman", "gruneisen_parameter": null, "slope_cm-1_per_GPa": null, "kinetic_energy_and_motion": "O 94%"}, {"frequency_cm-1": 314, "symmetry": "B2u", "allowed_in": "infrared", "gruneisen_parameter": null, "slope_cm-1_per_GPa": null, "kinetic_energy_and_motion": "O 87%"}, {"frequency_cm-1": 317, "symmetry": "Au", "allowed_in": "neither Raman nor infrared", "gruneisen_parameter": null, "slope_cm-1_per_GPa": null, "kinetic_energy_and_motion": "Zr 93%"}, {"frequency_cm-1": 317, "symmetry": "B3u", "allowed_in": "infrared", "gruneisen_parameter": null, "slope_cm-1_per_GPa": null, "kinetic_energy_and_motion": "Zr 90%"}, {"frequency_cm-1": 327, "symmetry": "B1u", "allowed_in": "infrared", "gruneisen_parameter": null, "slope_cm-1_per_GPa": null, "kinetic_energy_and_motion": "Zr 65%, O 34%"}, {"frequency_cm-1": 367, "symmetry": "B3u", "allowed_in": "infrared", "gruneisen_parameter": null, "slope_cm-1_per_GPa": null, "kinetic_energy_and_motion": "Zr 60%, O 33%"}, {"frequency_cm-1": 380, "symmetry": "B2u", "allowed_in": "infrared", "gruneisen_parameter": null, "slope_cm-1_per_GPa": null, "kinetic_energy_and_motion": "Zr 47%, O 47%"}, {"frequency_cm-1": 386, "symmetry": "B1g", "allowed_in": "Raman", "gruneisen_parameter": null, "slope_cm-1_per_GPa": null, "kinetic_energy_and_motion": "O 99%"}, {"frequency_cm-1": 398, "symmetry": "Ag", "allowed_in": "Raman", "gruneisen_parameter": null, "slope_cm-1_per_GPa": null, "kinetic_energy_and_motion": "O 99%"}, {"frequency_cm-1": 402, "symmetry": "B3g", "allowed_in": "Raman", "gruneisen_parameter": null, "slope_cm-1_per_GPa": null, "kinetic_energy_and_motion": "O 99%"}, {"frequency_cm-1": 436, "symmetry": "Ag", "allowed_in": "Raman", "gruneisen_parameter": null, "slope_cm-1_per_GPa": null, "kinetic_energy_and_motion": "O 100%"}, {"frequency_cm-1": 459, "symmetry": "B2u", "allowed_in": "infrared", "gruneisen_parameter": null, "slope_cm-1_per_GPa": null, "kinetic_energy_and_motion": "O 66%, Zr 34%"}, {"frequency_cm-1": 475, "symmetry": "Au", "allowed_in": "neither Raman nor infrared", "gruneisen_parameter": null, "slope_cm-1_per_GPa": null, "kinetic_energy_and_motion": "O 98%; stretches Zr–O"}, {"frequency_cm-1": 486, "symmetry": "Au", "allowed_in": "neither Raman nor infrared", "gruneisen_parameter": null, "slope_cm-1_per_GPa": null, "kinetic_energy_and_motion": "O 98%; stretches Zr–O"}, {"frequency_cm-1": 495, "symmetry": "B3u", "allowed_in": "infrared", "gruneisen_parameter": null, "slope_cm-1_per_GPa": null, "kinetic_energy_and_motion": "O 99%; stretches Zr–O"}, {"frequency_cm-1": 499, "symmetry": "B1u", "allowed_in": "infrared", "gruneisen_parameter": null, "slope_cm-1_per_GPa": null, "kinetic_energy_and_motion": "O 98%; stretches Zr–O"}, {"frequency_cm-1": 514, "symmetry": "B1u", "allowed_in": "infrared", "gruneisen_parameter": null, "slope_cm-1_per_GPa": null, "kinetic_energy_and_motion": "O 99%; stretches Zr–O"}, {"frequency_cm-1": 518, "symmetry": "B2u", "allowed_in": "infrared", "gruneisen_parameter": null, "slope_cm-1_per_GPa": null, "kinetic_energy_and_motion": "O 98%; stretches Zr–O"}, {"frequency_cm-1": 546, "symmetry": "B2g", "allowed_in": "Raman", "gruneisen_parameter": null, "slope_cm-1_per_GPa": null, "kinetic_energy_and_motion": "O 100%; stretches Zr–O"}, {"frequency_cm-1": 553, "symmetry": "B2g", "allowed_in": "Raman", "gruneisen_parameter": null, "slope_cm-1_per_GPa": null, "kinetic_energy_and_motion": "O 100%; stretches Zr–O"}, {"frequency_cm-1": 556, "symmetry": "B1g", "allowed_in": "Raman", "gruneisen_parameter": null, "slope_cm-1_per_GPa": null, "kinetic_energy_and_motion": "O 100%; stretches Zr–O"}, {"frequency_cm-1": 733, "symmetry": "B3g", "allowed_in": "Raman", "gruneisen_parameter": null, "slope_cm-1_per_GPa": null, "kinetic_energy_and_motion": "O 99%; stretches Zr–O"}, {"frequency_cm-1": 770, "symmetry": "B1g", "allowed_in": "Raman", "gruneisen_parameter": null, "slope_cm-1_per_GPa": null, "kinetic_energy_and_motion": "O 100%; stretches Zr–O"}, {"frequency_cm-1": 799, "symmetry": "B2g", "allowed_in": "Raman", "gruneisen_parameter": null, "slope_cm-1_per_GPa": null, "kinetic_energy_and_motion": "O 100%; stretches Zr–O"}], "bulk_modulus_GPa": 160, "percent_change_of_axes_for_1_percent_of_volume": {"a": 0.38, "b": 0.3, "c": 0.32}}, "measured": ["Measured on SrZrO3 (Pnma): bulk modulus 157 GPa (powder, quoted from McKnight et al. and Knight and Bull)."], "ground_state": {"method": "r²SCAN", "program": "dft", "energy_above_hull_meV_per_atom": 7, "magnetic_order": "none"}, "notes_on_the_results": {"notes": ["An imaginary frequency means that in r²SCAN the crystal would distort along that vibration. Moving the atoms along the vibration at 82i cm⁻¹ would lower the space group to P2_1/m.", "No shift counts as a value, since the structure is unstable as calculated.", "Its harmonic spectrum, by frozen waves, has a mode of 82i cm⁻¹ at Γ, so the crystal may distort at 0 K, and all of this is for the undistorted structure.", "The remaining notes are on the crystal's structure and ground state.", "The crystal lies 7 meV per atom above another structure of this formula, a measured one (COD 1528398) in space group Pnma."]}, "run_times": {"this_property": ["r²SCAN relaxation in a fixed cell, 6 runs (20 atoms, 150 k-points): from 12 s (2 steps) to 20 s (4 steps) on 16 vCPUs (AMD EPYC), summing to 96 s.", "r²SCAN DFPT Γ-point phonons with their ground state, 3 runs (20 atoms, 32 k-points): 30 to 32 s each on 16 vCPUs (AMD EPYC), summing to 93 s.", "Together these used 50 vCPU-minutes."]}}